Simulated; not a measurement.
{"title": "an adsorbed CuCl taking Cl from the terrace, and leaving as CuCl₂, on Cu(111) with 4 Cl on the cell's terrace", "sort": "a metal adatom's uptake of a ligand, and its desorption", "process": "chemical etching, by neutral molecules or atoms in a vacuum, with no ions, light or solvent", "equation": "*CuCl + *Cl → CuCl₂(g)", "notation": "A star marks an atom or group that is bound to the metal, and (g) one molecule in the gas. The adatom is written with every ligand that touches it, whether or not that also touches the terrace.", "surface": "Cu(111), with one Cu adatom as *CuCl, and 4 further Cl on the terrace in each cell (4.6 per nm²). A learned potential relaxed 240 arrangements, and DFT 3 of the lowest that have just those ligands on the adatom, a further Cl near it and a whole terrace. The lowest that kept those ligands and the terrace in DFT is used, and another form may be lower.", "series": [{"series": "A metal's adatom takes a ligand from the terrace and desorbs (the element that it takes: Cl; the atoms of that element that it already has: 1; its other ligands, which are O atoms: 0; the atoms of that element on the cell's terrace: 4)", "what_changes": "the metal and its face", "here": "Cu on Cu(111)"}, {"series": "A metal's adatom takes a ligand from the terrace and desorbs (the metal and its face: Cu on Cu(111); the atoms of that element that it already has: 1; its other ligands, which are O atoms: 0; the atoms of that element on the cell's terrace: 4)", "what_changes": "the element that it takes", "here": "Cl"}, {"series": "A metal's adatom takes a ligand from the terrace and desorbs (the metal and its face: Cu on Cu(111); the element that it takes: Cl; the atoms of that element that it already has: 1; its other ligands, which are O atoms: 0)", "what_changes": "the atoms of that element on the cell's terrace", "here": 4}], "method": {"slab": "The slab was cut from the bulk crystal, with 4 atomic layers. The lowest 2 are held at the bulk's places. For this record DFT relaxed all but the 32 held atoms of the slab's 70 (Cu₆₅Cl₅), in a periodic cell of 10.07 by 10.07 Å at 120° (0.88 nm²) that is 22.5 Å high.", "dft": "Plane-wave PAW DFT, with a cutoff of 510 eV (around which the plane waves fade out), a 4×4 mesh of k-points shifted from Γ by 0.5 and 0.5 of a step, Gaussian smearing of 0.2 eV and a dipole correction. Each gas is one molecule in a box, at the same cutoff. Structures were converged on r²SCAN+rVV10's own forces, to 0.03 eV/Å unless a doubt says otherwise, by our optimiser, in which a learned potential only chooses the next point. Each energy is then a single point with a search for lower electronic states, magnetic ones included. The values in rev-vdW-DF2 and RPBE are such single points on r²SCAN+rVV10's structures, and not those methods' own minima or saddles. RPBE has no dispersion term, so can put a state that dispersion binds, as it does a large adsorbed molecule, far too high.", "search": "Paths were searched with the potential PET-MAD (PET-MAD-S 1.6, learned from r²SCAN without spin), with D3(BJ) added. From 6 choices of reacting atoms it relaxed 387 poses with the bonds half made, tried to climb from 20 of them to saddles, and drove the bonds from 40 other starts, and found 44 paths, repeats included. The choices were of these sorts: with Cl pulled along the terrace; with Cl pulled off the terrace. 5 of the lowest paths were then tried in DFT. The record gives the lowest, preferring those without side reactions. Each saddle has a negative curvature in DFT, and was followed down on both sides. A lower path, or another reaction altogether, may exist. Beside those counts, a second search from 57 new starts, with another learned potential, offered DFT one further path. Lastly, a learned potential tried 90 hops, turns and uptakes, in search of a lower route, with any minima that the terrace's symmetry or an exchange of like atoms relates taken as one. That gave none.", "zero_point_terms": "They are harmonic, from the vibrations of 9 atoms at and around the reacting bonds, with all the others held.", "warnings": "The optimiser's points go through the program's interface for dynamics, which can warn of a trajectory's energy whenever the search jumps to an unrelated structure. A real change of electronic state at a given structure shows against its single point, and is then listed as a doubt."}, "known_errors": ["This sort of step hasn't been checked against measurements. In a related check of 14 measured bonds of H, O, Cl and I atoms to metals, r²SCAN+rVV10 overbound by a mean 12% (28% in the four with a halogen), where RPBE erred by 5%.", "In 25 such steps whose site and path were searched again, from other seeds and harder, the barrier moved by a mean 0.09 eV (16%). It fell by 0.1 to 0.2 eV in four, and rose by 0.1 to 0.5 eV in six. ", "Energies are electronic ones, extrapolated to no smearing, with no zero-point, thermal or entropy terms and no spin–orbit coupling. They hold for this slab and coverage, and the slab's size wasn't varied for this case.", "The adatom stands for one that a step edge, an ion or earlier etching has supplied, and the cost of making it isn't included. Real metals often etch through a thicker reacted layer, or as dimers and trimers, which weren't calculated."], "doubts": ["The leaving molecule has an open shell, for which semilocal DFT without spin–orbit coupling is less sure. That bears only on the energies to the gas."], "reacting_bonds": {"mechanism_searched": "The adatom binds one more Cl, which may also stay bound to the terrace. The path ends at the adsorbed CuCl₂, if that has a minimum, and the desorption is then given only as an energy.", "bonds_to_form": ["Cu65–Cl67"], "bonds_free_to_break_or_stay": ["Cu63–Cl67", "Cu59–Cl67"]}, "outcome": "One saddle was found on the path. The step's largest rise is from the path's end to the products apart. At the path's end the new ligand is on 1 terrace atom.", "values": [{"quantity": "barrier", "definition": "The energy of the saddle less that of the surface before the step.", "eV": {"r²SCAN+rVV10": 0.11, "rev-vdW-DF2": 0.12, "RPBE": 0.13}, "agreement": "The slab's 2 methods with dispersion span 0.01 eV, or 9% of r²SCAN+rVV10's value.", "zero_point_term_to_add_eV": {"r²SCAN+rVV10": -0.01}}, {"quantity": "reverse barrier", "definition": "The energy of the saddle less that of the path's end.", "eV": {"r²SCAN+rVV10": 0.43, "rev-vdW-DF2": 0.47, "RPBE": 0.62}, "agreement": "The slab's 2 methods with dispersion span 0.04 eV, or 9% of r²SCAN+rVV10's value.", "zero_point_term_to_add_eV": {"r²SCAN+rVV10": -0.01}}, {"quantity": "largest rise", "definition": "Each method's own largest rise from one state to a later one, between the reactants and the products, among the states that it calculated. In r²SCAN+rVV10 it's from the path's end to the products apart.", "eV": {"r²SCAN+rVV10": 3.47, "rev-vdW-DF2": 3.01, "RPBE": 1.78}, "agreement": "The slab's 2 methods with dispersion span 0.46 eV, or 13% of r²SCAN+rVV10's value.", "zero_point_term_to_add_eV": {"r²SCAN+rVV10": -0.02}}, {"quantity": "reaction energy", "definition": "The energy of the products apart less that of the surface before the step. It's negative where the step releases energy. The surface after is the lowest of 3 relaxed forms.", "eV": {"r²SCAN+rVV10": 3.15, "rev-vdW-DF2": 2.65, "RPBE": 1.3}, "agreement": "The slab's 2 methods with dispersion agree on the sign, and span 0.50 eV, or 16% of r²SCAN+rVV10's value. RPBE, without dispersion, has the same sign as r²SCAN+rVV10.", "zero_point_term_to_add_eV": {"r²SCAN+rVV10": -0.02}}, {"quantity": "reaction energy before anything leaves", "definition": "The energy of the path's end less that of the surface before the step. The path's end may not be the adsorbed product's lowest form.", "eV": {"r²SCAN+rVV10": -0.32, "rev-vdW-DF2": -0.36, "RPBE": -0.48}, "agreement": "The slab's 2 methods with dispersion agree on the sign, and span 0.04 eV, or 12% of r²SCAN+rVV10's value. RPBE, without dispersion, has the same sign as r²SCAN+rVV10.", "zero_point_term_to_add_eV": {"r²SCAN+rVV10": 0.0}}, {"quantity": "desorption energy of what leaves", "definition": "The energy of the products apart less that of the path's end. It includes the surface's relaxation afterwards, and no barrier to it was searched for. The path's end may not be the adsorbed product's lowest form.", "eV": {"r²SCAN+rVV10": 3.47, "rev-vdW-DF2": 3.01, "RPBE": 1.78}, "agreement": "The slab's 2 methods with dispersion agree on the sign, and span 0.46 eV, or 13% of r²SCAN+rVV10's value. RPBE, without dispersion, has the same sign as r²SCAN+rVV10.", "zero_point_term_to_add_eV": {"r²SCAN+rVV10": -0.02}}], "rate_constants": {"about": "log₁₀ of rates in s⁻¹ over one saddle at one site, by harmonic transition-state theory. Each takes its method's energies, and r²SCAN+rVV10's quantum vibrations of the atoms that the zero-point terms cover, with those under 50 cm⁻¹ raised to that. The spread is that of the methods with dispersion. It isn't the whole error, since tunnelling, other paths, anharmonic motion and the other atoms' entropy are left out. None is given where a barrier is too low for the theory, or from a molecule that the method binds by under 3kT. They haven't been checked against measurements, and aren't rates of growth or etching.", "tables": [{"of": "From the surface before the step over the saddle. The products lie above this saddle, so the whole step can be far slower.", "rates": [{"celsius": 25, "log10_per_second": {"r²SCAN+rVV10": 11.0, "rev-vdW-DF2": 10.8, "RPBE": 10.5}, "spread_in_decades": 0.2}, {"celsius": 250, "log10_per_second": {"r²SCAN+rVV10": 11.7, "rev-vdW-DF2": 11.6, "RPBE": 11.5}, "spread_in_decades": 0.1}, {"celsius": 600, "log10_per_second": {"r²SCAN+rVV10": 12.1, "rev-vdW-DF2": 12.1, "RPBE": 12.0}, "spread_in_decades": 0.0}]}, {"of": "Backwards from the path's end over the saddle.", "rates": [{"celsius": 25, "log10_per_second": {"r²SCAN+rVV10": 5.2, "rev-vdW-DF2": 4.4, "RPBE": 2.0}, "spread_in_decades": 0.8}, {"celsius": 250, "log10_per_second": {"r²SCAN+rVV10": 8.3, "rev-vdW-DF2": 7.8, "RPBE": 6.4}, "spread_in_decades": 0.5}, {"celsius": 600, "log10_per_second": {"r²SCAN+rVV10": 9.9, "rev-vdW-DF2": 9.6, "RPBE": 8.8}, "spread_in_decades": 0.3}]}]}, "notes": ["In the surface after the step the other adsorbed Cl atoms are in the lowest arrangement that was relaxed for this record, so the energies to the gas include their rearranging.", "A separate search found no form of the adsorbed product that lies more than 0.05 eV below the path's end in r²SCAN+rVV10.", "rev-vdW-DF2's values are less sure, since the program warned of the leaving gas (fractionally occupied shell).", "RPBE's values are less sure, since the program warned of the leaving gas (changed orbitals)."], "states": {"about": "All of these are r²SCAN+rVV10's, unless a key names another method. An atom's number is its place in the cell, and a bonded neighbour is any atom within about 1.3 times the sum of the covalent radii, which at a saddle can be a mere contact. Energies count from the surface before the step, with any arriving gas far away. An imaginary wavenumber is from DFT's curvature along a direction that the optimiser's model gave, so its size is a lower limit. Atoms' moments are Hirshfeld's. Where a molecule has no bound empty level, its LUMO is a state of its box. A d band's centre is taken from 10 eV below the Fermi level to 5 eV above. The dipole is the whole cell's, and is positive where its positive end is on top.", "in_order": [{"state": "the surface before the step", "is": "a minimum", "energy_eV": 0.0, "lengths_Å": {"Cu65–Cl67": 3.84, "Cu63–Cl67": 2.28, "Cu59–Cl67": 2.55}, "bonded_neighbours_Å": {"Cu59": "Cl70 2.44, Cl67 2.55, 9 Cu at 2.51 to 2.58", "Cu63": "Cl67 2.28, 9 Cu at 2.48 to 2.55", "Cu65": "Cl66 2.19, Cu53 2.32, Cu52 2.34, Cu56 2.51", "Cl67": "Cu63 2.28, Cu64 2.32, Cu59 2.55"}, "bader_charges_e": {"Cu59": 0.24, "Cu63": 0.17, "Cu65": 0.33, "Cl67": -0.52}, "work_function_eV": 5.34, "d_band_centres_from_the_fermi_level_eV": {"Cu59": -2.76, "Cu63": -2.85, "Cu65": -2.24}, "dipole_e_Å": -0.18}, {"state": "the path's start", "is": "a minimum", "energy_eV": 0.0, "lengths_Å": {"Cu65–Cl67": 3.84, "Cu63–Cl67": 2.29, "Cu59–Cl67": 2.54}}, {"state": "the saddle", "is": "a saddle", "energy_eV": 0.11, "lengths_Å": {"Cu65–Cl67": 2.49, "Cu63–Cl67": 2.46, "Cu59–Cl67": 3.46}, "angles_deg": {"Cu63–Cl67–Cu65": 112, "Cu59–Cl67–Cu65": 138}, "imaginary_wavenumber_per_cm": 44, "bonded_neighbours_Å": {"Cu59": "Cl70 2.29, 9 Cu at 2.48 to 2.58", "Cu63": "Cl67 2.46, 9 Cu at 2.48 to 2.55", "Cu65": "Cl66 2.22, Cl67 2.49, Cu52 2.31, Cu53 2.39, Cu49 2.64", "Cl67": "Cu64 2.41, Cu63 2.46, Cu65 2.49, Cu52 2.62"}, "bader_charges_e": {"Cu59": 0.16, "Cu63": 0.14, "Cu65": 0.42, "Cl67": -0.55}, "work_function_eV": 5.25, "dipole_e_Å": -0.14, "other_bonds_since_the_reactants": "Cu52–Cl67 formed"}, {"state": "the path's end", "is": "a minimum", "energy_eV": -0.32, "lengths_Å": {"Cu65–Cl67": 2.15, "Cu63–Cl67": 2.95, "Cu59–Cl67": 3.31}, "bonded_neighbours_Å": {"Cu59": "Cl70 2.35, 9 Cu at 2.47 to 2.58", "Cu63": "9 Cu at 2.47 to 2.52", "Cu65": "Cl66 2.14, Cl67 2.15, Cu52 2.42, Cu49 2.53", "Cl67": "Cu65 2.15, Cu64 2.38"}, "bader_charges_e": {"Cu59": 0.16, "Cu63": 0.07, "Cu65": 0.56, "Cl67": -0.53}, "work_function_eV": 5.31, "dipole_e_Å": -0.17, "other_bonds_since_the_reactants": "Cu53–Cl66 formed, and Cu49–Cl66, Cu53–Cu65 and Cu56–Cu65 parted"}, {"state": "the surface after the step", "is": "a minimum", "bonded_neighbours_Å": {"Cu59": "Cl70 2.35, 9 Cu at 2.46 to 2.60", "Cu63": "9 Cu at 2.46 to 2.54"}, "bader_charges_e": {"Cu59": 0.14, "Cu63": -0.01}, "work_function_eV": 5.18, "dipole_e_Å": -0.11}, {"state": "the leaving gas", "is": "a molecule of CuCl₂", "lengths_Å": {"Cu65–Cl67": 2.03}, "bonded_neighbours_Å": {"Cu65": "Cl67 2.03, Cl66 2.03", "Cl67": "Cu65 2.03"}, "bader_charges_e": {"Cu65": 0.87, "Cl67": -0.43}, "moments_muB": {"molecule": 1.0, "Cu65": 0.49, "Cl66": 0.26, "Cl67": 0.26}, "homo_lumo_gap_eV": {"r²SCAN+rVV10": 0.42}}]}, "structures": {"about": "Positions in Å of the reacting groups and the atoms that hold them, with the vacuum along +z. The minima and saddles are r²SCAN+rVV10's. The slab is periodic in its plane, so two bonded atoms may be printed a cell apart.", "the path's start": "Cu49 0.04 5.80 12.27; Cu52 1.27 3.61 12.01; Cu53 2.55 5.85 12.02; Cu56 3.71 3.67 12.18; Cu59 -2.50 1.45 12.22; Cu63 0.01 1.42 12.13; Cu64 -1.25 3.65 12.14; Cu65 2.17 4.59 13.94; Cl66 0.41 5.72 14.59; Cl67 -0.92 2.33 14.02", "the saddle": "Cu49 0.02 5.83 12.17; Cu52 1.28 3.59 11.98; Cu53 2.56 5.83 12.07; Cu56 3.70 3.68 12.17; Cu59 -2.50 1.44 12.15; Cu63 -0.02 1.43 12.16; Cu64 -1.25 3.64 12.15; Cu65 1.61 4.73 13.96; Cl66 0.52 6.61 14.40; Cl67 -0.07 2.90 14.12", "the path's end": "Cu49 -0.01 5.81 12.08; Cu52 1.29 3.62 12.02; Cu53 2.49 5.80 12.25; Cu56 3.75 3.64 12.07; Cu59 -2.49 1.46 12.15; Cu63 0.00 1.46 12.12; Cu64 -1.21 3.64 12.21; Cu65 0.72 4.59 14.17; Cl66 2.36 5.90 14.58; Cl67 -0.76 3.06 14.47"}, "run_times": ["search for an adatom's site with the learned potential PET-MAD and D3(BJ), 2 runs (70 atoms): 355 to 553 s each on 16 vCPUs (AMD EPYC, Intel Xeon).", "r²SCAN+rVV10 relaxation, with the learned potential PET-MAD choosing the steps, 10 runs (67 to 70 atoms): 79 to 268 s each on 16 vCPUs (AMD EPYC, Intel Xeon).", "r²SCAN+rVV10 single point, with a search for lower electronic states, 13 runs (67 to 70 atoms): 494 to 1,321 s each on 16 vCPUs (AMD EPYC, Intel Xeon).", "r²SCAN+rVV10 relaxations of a molecule in the DFT code, from several shapes and spins (3 atoms): 491 s on 8 vCPUs (AMD EPYC).", "starts for a second search with the learned potential PET-MAD and D3(BJ), 2 runs (70 atoms): 193 to 299 s each on 8 vCPUs (AMD EPYC, Intel Xeon).", "searches for saddles and their ends with a learned potential, and not DFT, 7 runs (70 atoms): 12 to 63 s each on one shared H100.", "single points on a second search's paths with the learned potential PET-MAD and D3(BJ), 2 runs (70 atoms): 48 to 86 s each on 4 vCPUs (AMD EPYC, Intel Xeon).", "search for the step's paths with the learned potential PET-MAD and D3(BJ), 2 runs (70 atoms): 725 to 1,325 s each on 16 vCPUs (AMD EPYC, Intel Xeon).", "r²SCAN+rVV10 search for saddles and their ends in the DFT code, with the learned potential PET-MAD choosing the steps (70 atoms): 2,016 s on 16 vCPUs (AMD EPYC).", "relaxations with the learned potential PET-MAD and D3(BJ) (67 atoms): 307 s on 8 vCPUs (AMD EPYC).", "r²SCAN+rVV10 relaxation of a molecule in the DFT code, with the learned potential PET-MAD choosing the steps, 3 runs (3 atoms): 345 to 428 s each on 8 vCPUs (AMD EPYC).", "r²SCAN+rVV10 single point of a molecule in the DFT code, with a search for lower electronic states, 2 runs (3 atoms): 117 to 166 s each on 8 vCPUs (AMD EPYC).", "rev-vdW-DF2 single point of a molecule in the DFT code, with a search for lower electronic states (3 atoms): 53 s on 8 vCPUs (AMD EPYC).", "RPBE single point of a molecule in the DFT code, with a search for lower electronic states (3 atoms): 42 s on 8 vCPUs (AMD EPYC).", "rev-vdW-DF2 single point, with a search for lower electronic states, 2 runs (70 atoms): 403 to 629 s each on 16 vCPUs (AMD EPYC, Intel Xeon).", "RPBE single point, with a search for lower electronic states, 2 runs (70 atoms): 407 to 449 s each on 16 vCPUs (AMD EPYC, Intel Xeon).", "rev-vdW-DF2 single points on 3 structures in the DFT code, with a search for lower electronic states (70 atoms): 1,136 s on 16 vCPUs (Intel Xeon 6975P-C).", "RPBE single points on 3 structures in the DFT code, with a search for lower electronic states (70 atoms): 1,244 s on 16 vCPUs (AMD EPYC).", "r²SCAN+rVV10 force constants by finite differences in the DFT code, 4 runs (67 to 70 atoms): 1,100 to 1,887 s each on 16 vCPUs (AMD EPYC).", "r²SCAN+rVV10 force constants by finite differences in the DFT code (3 atoms): 225 s on 8 vCPUs (AMD EPYC).", "relaxations with a learned potential, and not DFT (70 atoms): 1 s on one shared H100."]}